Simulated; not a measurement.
{"film": "amorphous In–Ga oxide (In:Ga = 1:2)", "defect": "an oxygen vacancy", "method": "Plane-wave PAW DFT in VASP 6.6.1, with the potentials In_d, Ga_d_GW, Zn, O and H, at 450 eV, in a periodic amorphous cell of about 72 metal atoms, made self-consistent at the one k-point (¼, ¼, ¼). Each run begins with a rough one in PBEsol, which in a charged cell gives a BRMIX warning, as it starts from neutral atoms. Every run is a single point at a structure that r²SCAN relaxed in our DFT code, in a cell that a learned potential had quenched. A defect's structure is a minimum from a search about one site. It needn't be the lowest there, nor its charge the stable one. The cell has one defect for about 100 O, and a uniform background cancels any charge. Its O are matched to the perfect film's by the least movement, which also names any vacant site, and a distance from the defect is from the nearest of that site and its H. r²SCAN and LAK are meta-GGAs, and HSE06 is a screened hybrid. A quadrupole coupling, as NMR sees it, is C_Q = eQV_zz/h, where V_zz is the largest principal value in size of the electric field gradient at the nucleus, with the atoms at rest and no spin. η is that tensor's asymmetry, from 0 to 1, and near 1 the sign of C_Q means little. Q is 2.85783 for ²H, −25.58 for ¹⁷O, 772 for ¹¹⁵In, 107 for ⁷¹Ga and 122 for ⁶⁷Zn, in mb (Pyykkö, Mol. Phys. 116, 1328, 2018), the last good to 8%. The cores are frozen, so their polarisation is left out. The atoms described are any H, any hydroxyl's O, the nearest metal to any H on metal and, where electrons are trapped, the nearby metal or pair of metals whose spheres gain most s electrons in r²SCAN. Beside an H, those must also match the metals that hold the electrons in our DFT code. If that leaves no O or no metal, the most changed one is added, which is that within 4 Å whose 1s level the defect moves most, up or down. In, Ga and Zn count as bonded to O within 2.65, 2.35 and 2.5 Å, and to H within 2.45, 2.2 and 2.25, and H to O within 1.3.", "film's_making": "The film is modelled by 8 cubic, periodic and stoichiometric cells of 180 atoms, with no surface and no hydrogen of their own. A learned potential cooled each from a melt, at 10 K/ps from 1,900 to 700 K, at no pressure. r²SCAN relaxed the cells to zero pressure, though a cube keeps a shear stress of about 1 GPa, and aged them: it put a vacancy (neutral, and +2) or a proton at each O, or a hydride beside each metal atom, relaxed, undid that and relaxed again, and kept any form that was over 0.04 eV lower with no O–O or metal–metal bond. A wider search can still find lower ones. A sputtered or ALD film isn't made so, and its structure may differ.", "known_errors": "Against PySCF's r²SCAN with all electrons in 11 small molecules, the gradients at In, Ga and Zn were on average 10 to 12% too small with the usual potentials, and 2 to 4% with semicore ones, which free the next s and p shells. With either they were about 4% too small at O, and 3% too large at H. In four cells of amorphous InGaZnO₄, semicore potentials raised In's by 10%, Ga's by 9% and Zn's by 4%. No value here is corrected for that. In five defects' cells with the usual potentials, a cutoff of 600 eV or four k-points moved an element's in r²SCAN by under 1% on average. No larger cell was tried, and no second code has repeated a film.", "lab_check": "Against seven measured couplings of Zn, Ga and O in crystalline oxides and hydroxides, r²SCAN's median miss was 20%, which misses our bar of 15%, LAK's 20% and HSE06's 18%. r²SCAN's were 20 to 26% too small at three Ga, 43% at the one Zn, and up to 17% too large at three O. With semicore potentials, which we tried afterwards, its median miss was 18%. We found none at In or H, or in a film.", "series": "Quadrupole couplings: oxygen vacancies in amorphous In–Ga oxide (In:Ga = 1:2)", "cell": {"name": "cell 6, site 169", "atoms_with_no_defect": "In24 Ga48 O108", "side_Å": 13.07, "film's_density_g/cm³": 5.82}, "charge": "+2", "metals_about_the_vacant_site_in_the_perfect_film": "Ga3", "atoms_within_4_Å_of_the_defect_or_described_below,_by_their_numbers_in_this_cell,_xyz_in_Å": "the vacant site: 0.00 0.00 0.00; O 131: 0.98 -1.02 1.11; Ga 70: 1.76 -0.27 -0.40; Ga 37: -0.18 -0.05 2.10; O 115: -0.59 2.40 -0.38; O 157: 1.52 0.80 -1.95; O 145: 1.06 -1.99 -1.37; O 152: 2.13 1.51 0.45; O 83: -1.87 0.52 1.82; Ga 53: 0.04 1.90 -2.06; O 159: -1.50 -2.37 0.50; O 101: -1.42 -1.39 -2.37; In 0: 0.48 -3.06 0.46; O 112: 0.94 1.13 3.04; Ga 29: 0.95 3.33 0.22; Ga 67: -2.33 -2.32 -1.14; O 128: -1.06 1.20 -3.29; O 142: 3.50 -0.87 -0.67; O 132: -0.66 -1.13 3.56; Ga 40: 0.22 -2.22 -3.09; Ga 35: 2.42 1.97 2.26; Ga 58: -3.41 1.44 1.44", "about_this_form": ["A wider search in r²SCAN has since found a lower form at this site and charge."], "nuclei": [{"nucleus": "¹⁷O of atom 157", "is": "the most changed O within 4 Å", "neighbours_(and_how_many_O_each_metal_has)": "Ga at 1.85 Å (4 O), Ga at 1.90 Å (5 O), In at 2.11 Å (5 O)", "from_the_defect_Å": 2.6, "in_the_perfect_film": "Ga at 1.90 Å (4 O), Ga at 2.02 Å (6 O), In at 2.08 Å (5 O), In at 2.49 Å (6 O)", "moved_from_there_Å": 0.15, "in_the_perfect_film_in_r²SCAN": {"C_Q_MHz": -3.45, "η": 0.81}, "C_Q_MHz": {"r²SCAN": 5.8, "LAK": 5.57, "HSE06": 5.91}, "η": {"r²SCAN": 0.15, "LAK": 0.13, "HSE06": 0.16}}, {"nucleus": "⁷¹Ga of atom 53", "is": "the most changed metal within 4 Å", "neighbours": "O at 1.79, 1.85, 1.86 and 1.99 Å; nearest metal Ga at 2.84 Å", "from_the_defect_Å": 2.8, "in_the_perfect_film": "O at 1.79, 1.84, 1.87 and 1.90 Å; nearest metal Ga at 2.76 Å", "moved_from_there_Å": 1.02, "in_the_perfect_film_in_r²SCAN": {"C_Q_MHz": -27.9, "η": 0.92}, "C_Q_MHz": {"r²SCAN": 29.6, "LAK": 29.7, "HSE06": 30.6}, "η": {"r²SCAN": 0.37, "LAK": 0.37, "HSE06": 0.38}}], "other_atoms_within_4_Å": {"columns": "the atom (and its neighbours), its distance from the defect in Å, C_Q in MHz in the perfect film in r²SCAN, the same here in r²SCAN, LAK and HSE06, and η here in r²SCAN", "rows": ["O 131 (InGa2, was InGa3) 1.79 -2.40 4.45 4.21 4.61 0.29", "Ga 70 (5 O, was 6 O) 1.83 -27.7 -16.2 -16.4 -16.9 0.64", "Ga 37 (4 O, was 5 O) 2.11 22.1 -21.7 -21.8 -22.7 0.61", "O 115 (InGa2) 2.50 4.08 3.69 3.47 3.70 0.24", "O 145 (In2Ga2) 2.64 3.07 2.21 2.14 2.23 0.86", "O 152 (InGa3, was InGa2) 2.65 3.23 -1.88 -1.78 1.95 0.97", "O 83 (InGa2) 2.66 -5.72 -6.67 -6.28 -6.83 0.55", "O 159 (InGa2) 2.85 5.40 5.18 4.88 5.34 0.72", "O 101 (InGa2) 3.10 5.47 5.82 5.37 6.06 0.25", "In 0 (5 O) 3.13 -282 341 336 359 0.77", "O 112 (Ga3) 3.38 6.30 6.19 5.81 6.38 0.37", "Ga 29 (5 O, was 4 O) 3.47 24.4 -22.0 -22.1 -22.9 0.52", "Ga 67 (4 O) 3.48 19.9 19.9 19.9 20.7 0.57", "O 128 (InGa2) 3.66 4.58 -3.61 -3.38 -3.77 0.81", "O 142 (InGa2) 3.67 5.13 4.76 4.45 4.96 0.54", "O 132 (In2Ga) 3.79 -3.71 4.45 4.22 4.64 0.82", "Ga 40 (5 O) 3.81 -7.1 -10.1 -10.2 -10.4 0.85", "Ga 35 (4 O) 3.85 -18.1 -19.4 -19.5 -20.3 0.41", "Ga 58 (5 O) 3.97 -26.0 -24.3 -24.5 -25.2 0.53"]}, "run_times": ["r²SCAN ground state, with core levels and field gradients, in VASP, 2 runs (179 to 180 atoms): 742 to 927 s each on 16 vCPUs (AMD EPYC, Intel Xeon).", "LAK ground state, with core levels and field gradients, in VASP (179 atoms): 808 s on 16 vCPUs (AMD EPYC).", "HSE06 ground state, with core levels and field gradients, in VASP (179 atoms): 3,714 s on 16 vCPUs (AMD EPYC)."]}